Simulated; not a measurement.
{"formula": "Ba3SrIrO6", "space_group": "R-3c", "property": "relaxed structure and formation energy", "method": {"name": "r²SCAN", "program": "Our DFT code, and our DFT code for spin–orbit coupling, in r²SCAN's locally collinear form", "known_error": "On oxides and halides in our tests, it missed measured formation enthalpies by 0.07 eV per atom and volumes by 1% on average. Its competing phases and elements may have used any of our builds. Put on one zero, their energies agreed within 0.13 meV per atom in nine of ten, but about one magnetic run in fifty ended in another state."}, "notes": ["A learned potential took the relaxation's first steps, and DFT finished it. No distortion of lower symmetry was looked for, except any that an order of spins or orbitals brings, so the crystal may be unstable against one.", "The values with spin–orbit coupling rest on a further run, with no atom moved and the spins started along c. All the others leave it out. In our tests on six compounds, our DFT code and VASP differed by 0.01 eV per atom on average in the coupling's effect on the formation energy.", "The hull is built from a list of measured and predicted phases of these elements, in the same method. Most of those were relaxed by a learned potential and then loosely by DFT, which in a few left the potential's cell as it was.", "In our tests the cohesive energies of 22 transition metals missed by 0.4 eV per atom on average, and a compound carries its elements' errors in proportion.", "The formation energy is relative to bcc Ba, fcc Sr (ferromagnetic in r²SCAN, unlike the real metal; the moments lower that metal by about 8 meV per Sr atom), fcc Ir and O₂ molecules.", "Our list of phases has no other structure of this formula, so none was compared.", "Its two gaps alone don't show whether spin–orbit coupling has inverted the bands.", "The magnetic orders were compared without spin–orbit coupling, which is strong on Ir, and can change which is lowest.", "r²SCAN can choose the wrong magnetic order, or give one to a crystal that really has none."], "caution": "Some of these results are doubtful; see the notes after them.", "values": {"formation_energy_eV_per_atom": -2.453, "energy_above_hull_meV_per_atom": 0, "cohesive_energy_eV_per_atom": 5.37, "band_gap_eV": 0.17, "gap_is_direct": true, "least_direct_gap_eV": 0.17, "density_g_per_cm3": 7.08, "volume_Å3_per_atom": 16.79, "magnetic_order": "ferromagnetic", "kind_of_order_is_decided_in_this_method": false, "net_moment_μB_per_formula_unit": 1.0, "formation_energy_with_spin_orbit_eV_per_atom": -2.469, "band_gap_with_spin_orbit_eV": 0.33, "dimensions_of_bonding": 3, "is_polar": false, "nearest_neighbours_Å": {"Ir–O": 2.07, "Sr–O": 2.47, "Ba–O": 2.74}, "neighbours": {"Ba": "8 O at 2.74 to 2.88 Å", "Sr": "6 O at 2.47 Å [distorted SrO₆ trigonal prism]", "Ir": "6 O at 2.07 Å [IrO₆ octahedron]", "O": "1 Ir at 2.07 Å, 1 Sr at 2.47 Å and 4 Ba at 2.74 to 2.88 Å"}, "shortest_distances_of_other_pairs_Å": {"Sr–Ir": 3.03, "Ba–Ir": 3.43, "Ba–Sr": 3.74, "Ba–Ba": 3.85}, "lowest_mixture_of_other_formulas": [{"formula": "Ba4IrO6", "space_group": "R-3c", "share_of_atoms": 0.625, "formation_energy_eV_per_atom": -2.383, "structure_is_from": "the Materials Project"}, {"formula": "Ba2SrIrO6", "space_group": "C2/m", "share_of_atoms": 0.227, "formation_energy_eV_per_atom": -2.312, "structure_is_from": "our own calculations"}, {"formula": "SrO", "space_group": "Fm-3m", "share_of_atoms": 0.136, "formation_energy_eV_per_atom": -2.976, "structure_is_from": "the Materials Project"}, {"formula": "Ir", "share_of_atoms": 0.011}], "energy_above_that_mixture_meV_per_atom": -32}, "structure": {"cell": {"a": 10.271, "c": 12.127}, "sites": [["Ba", "18e", 0.3638, 0, 0.25], ["Sr", "6a", 0, 0, 0.25], ["Ir", "6b", 0, 0, 0], ["O", "36f", 0.0198, 0.1721, 0.4]], "relaxed_in": "r²SCAN", "before_relaxation": {"source": "a guess, made by putting other elements into another crystal's structure, and relaxing or resizing it with learned potentials", "space_group": "R-3c", "cell": {"a": 10.243, "c": 12.117}, "sites": [["Ba", "18e", 0.3636, 0, 0.25], ["Sr", "6a", 0, 0, 0.25], ["Ir", "6b", 0, 0, 0], ["O", "36f", 0.0197, 0.1722, 0.3995]]}}, "notes_on_the_results": {"notes": ["Another state ties with parallel spins, which are shown by convention.", "Through its 8 O, Ba shares faces with 4 Ba and 2 Ir, edges with 4 Ba and 3 Sr, and corners with 4 Ba, 2 Sr and 2 Ir. Through its 6 O, Sr shares faces with 2 Ir, edges with 9 Ba, and corners with 6 Ba. Through its 6 O, Ir shares faces with 6 Ba and 2 Sr, and corners with 6 Ba.", "The relaxed crystal is itself among the listed phases, one built by analogy with a form of NaBa₃IrO₆.", "The magnetic order is undecided, since the lowest states are too close to rank with confidence.", "A distortion to a lower symmetry strains the crystal by up to 0.7% and shifts atoms by up to 0.04 Å, which is averaged out in the structure that is given. Before that averaging, Ir has 6 O (2 at 2.04, 2 at 2.05 and 2 at 2.11 Å).", "The band gap is direct, at Γ. Both edges of the gap belong to the minority spin.", "Without a U, the gap in r²SCAN of a compound with moments on an open d shell can be several times too narrow.", "Spin–orbit coupling takes its largest spin moment from 0.48 to 0.12 μB.", "The two runs' gaps are 0.33 eV with the coupling and 0.19 eV without it. The gap with the coupling is given as it stands, so its difference from the ground state's own gap includes the change of PAW data. With the coupling, single spins ended up to 70° from their starting order and axis, so its changes include that.", "With spin–orbit coupling, Ir's spin density can point many ways within each atom, and r²SCAN has no unique form for that. The run with it takes the locally collinear form, which follows the spin's direction at each point. The gap and Ir's spin can depend strongly on that choice, and on the code. The projected form, which is our DFT code's default and takes only the spin along one axis, tends to give narrower gaps, and the multicollinear form wider ones. None is known to be the most accurate. We haven't tested this form's energies or densities of states against another code."]}, "run_times": {"relaxation_and_ground_state": ["The learned potential PET-MAD, first guess at the structure, which DFT may not use (22 atoms): 21 s on 4 vCPUs (AMD EPYC).", "Our DFT code, r²SCAN single point, 3 runs (22 atoms): from 8 s (108 k-points, light settings) to 21 s (32 k-points, spin-polarised) on 4 vCPUs (AMD EPYC), summing to 40 s.", "Our DFT code, r²SCAN single point, 23 runs (spin-polarised): from 10 s (22 atoms, 108 k-points, light settings) to 78 s (44 atoms, 64 k-points) on 16 vCPUs (AMD EPYC), summing to 11 min.", "Our DFT code, r²SCAN relaxation, 6 runs (spin-polarised): from 19 s (22 atoms, 108 k-points, 5 steps) to 90 s (44 atoms, 30 k-points, 7 steps) on 16 vCPUs (AMD EPYC), summing to 5.3 min.", "Our DFT code, r²SCAN single point with band energies, 2 runs (22 atoms, 108 k-points, spin-polarised): 21 s (bands at 5 k-points) and 49 s (bands at 114 k-points) on 16 vCPUs (AMD EPYC).", "Our DFT code, r²SCAN single point with band energies (22 atoms, 32 k-points, bands at 14 k-points, spin-polarised): 64 s on 16 vCPUs (Intel Xeon).", "Our DFT code, r²SCAN+SOC single point with band energies (22 atoms, 32 k-points, bands at 14 k-points, with a search for the band edges over many further k-points): 4.3 min on 16 vCPUs (Intel Xeon).", "Together these used 6.3 vCPU-hours."]}}